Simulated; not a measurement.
{"formula": "Ca4ScS5", "space_group": "I4/mmm", "property": "relaxed structure and formation energy", "method": {"name": "r²SCAN", "program": "dft", "known_error": "On compounds other than oxides and halides in our tests, it missed measured formation enthalpies by 0.06 eV per atom and volumes by 1.6% on average. Its competing phases and elements may have used any of our builds. Put on one zero, their energies agreed within 0.13 meV per atom in nine of ten, but about one magnetic run in fifty ended in another state."}, "notes": ["A learned potential took the relaxation's first steps, and DFT finished it. No distortion of lower symmetry was looked for, except any that an order of spins or orbitals brings, so the crystal may be unstable against one.", "The hull is built from a list of measured and predicted phases of these elements, in the same method. Most of those were relaxed by a learned potential and then loosely by DFT, which in a few left the potential's cell as it was.", "In our tests the cohesive energies of 22 transition metals missed by 0.4 eV per atom on average, and a compound carries its elements' errors in proportion.", "The states at the Fermi level are averaged over about 0.1 eV.", "A label such as Ca1 counts that element's sites, in the structure's order.", "The formation energy is relative to fcc Ca, hcp Sc (ferromagnetic in r²SCAN, unlike the real metal; the moments lower that metal by about 40 meV per Sc atom) and orthorhombic S₈.", "Our list of phases has no other structure of this formula, so none was compared."], "structure": {"cell": {"a": 3.95, "c": 27.971}, "sites": [["Ca", "4e", 0, 0, 0.1987], ["Ca", "4e", 0, 0, 0.4023], ["Sc", "2a", 0, 0, 0], ["S", "2b", 0, 0, 0.5], ["S", "4e", 0, 0, 0.0948], ["S", "4e", 0, 0, 0.3009]], "relaxed_in": "r²SCAN", "before_relaxation": {"source": "a calculated one from the Alexandria database", "space_group": "I4/mmm", "cell": {"a": 3.961, "c": 28.066}, "sites": [["Ca", "4e", 0, 0, 0.1986], ["Ca", "4e", 0, 0, 0.4023], ["Sc", "2a", 0, 0, 0], ["S", "2b", 0, 0, 0.5], ["S", "4e", 0, 0, 0.0947], ["S", "4e", 0, 0, 0.3009]]}}, "values": {"formation_energy_eV_per_atom": -2.344, "energy_above_hull_meV_per_atom": 49, "cohesive_energy_eV_per_atom": 5.06, "band_gap_eV": 0.0, "states_at_fermi_level_per_eV_per_atom": 0.2, "unenhanced_sommerfeld_coefficient_mJ_per_K2_per_mol_of_atoms": 0.47, "density_g_per_cm3": 2.78, "volume_Å3_per_atom": 21.83, "magnetic_order": "none", "dimensions_of_bonding": 3, "is_polar": false, "nearest_neighbours_Å": {"Sc–S": 2.65, "Ca–S": 2.73}, "neighbours": {"Ca1": "6 S (4 at 2.79, 1 at 2.86 and 1 at 2.91 Å) [CaS₆ octahedron]", "Ca2": "6 S (1 at 2.73, 4 at 2.79 and 1 at 2.83 Å) [CaS₆ octahedron]", "Sc": "6 S (2 at 2.65 and 4 at 2.79 Å) [ScS₆ octahedron]", "S1": "2 Ca at 2.73 Å and 4 Sc at 2.79 Å", "S2": "1 Sc at 2.65 Å and 5 Ca (4 at 2.79 and 1 at 2.91 Å)", "S3": "6 Ca (4 at 2.79, 1 at 2.83 and 1 at 2.86 Å)"}, "shortest_distances_of_other_pairs_Å": {"Ca–Sc": 3.91, "Ca–Ca": 3.95, "Sc–Sc": 3.95}, "lowest_mixture_of_other_formulas": [{"formula": "CaS", "space_group": "Fm-3m", "share_of_atoms": 0.8, "formation_energy_eV_per_atom": -2.461, "structure_is_from": "the Materials Project"}, {"formula": "ScS", "space_group": "P6_3/mmc", "share_of_atoms": 0.2, "formation_energy_eV_per_atom": -2.123, "structure_is_by_analogy": true}], "energy_above_that_mixture_meV_per_atom": 49}, "notes_on_the_results": {"notes": ["Through its 6 S, Ca1 shares edges with 12 Ca, and corners with 5 Ca (Ca–S–Ca 180°) and 1 Sc. Through its 6 S, Ca2 shares edges with 8 Ca and 4 Sc, and corners with 6 Ca (Ca–S–Ca 177 to 180°). Through its 6 S, Sc shares edges with 8 Ca and 4 Sc, and corners with 2 Ca and 4 Sc (Sc–S–Sc 180°).", "No lower state came from starting with parallel or opposed spins. The first, coarse run had moments, which died in the relaxation."]}, "run_times": {"relaxation_and_ground_state": ["The learned potential PET-MAD, first guess at the structure, which DFT may not use (10 atoms): 14 s on 4 vCPUs (AMD EPYC).", "r²SCAN single point, 7 runs (10 atoms): from 7 s (200 k-points, light settings) to 18 s (243 k-points, spin-polarised, light settings) on 4 vCPUs (AMD EPYC), summing to 95 s.", "r²SCAN single point, 3 runs (20 atoms, 100 k-points, spin-polarised, light settings): 10 to 13 s each on 16 vCPUs (AMD EPYC), summing to 34 s.", "r²SCAN relaxation, 2 runs (10 atoms, 200 k-points, spin-polarised, 4 steps): 10 to 12 s each on 16 vCPUs (AMD EPYC).", "r²SCAN single point with band energies (10 atoms, 200 k-points, bands at 119 k-points): 7 s on 16 vCPUs (AMD EPYC).", "Together these used 24 vCPU-minutes."]}}